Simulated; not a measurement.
{"formula": "K2EuF6", "space_group": "Immm", "property": "effective masses", "method": {"name": "r²SCAN without spin–orbit coupling or phonons, as the bare bands' conductivity masses, averaged over each edge's carriers at 300 K", "program": "The DFT code and BoltzTraP2 26.3.1"}, "notes": ["A carrier's mass is the harmonic mean over directions.", "The distance to the next band is the least at one k-point, among the states within 0.1 eV of the edge.", "A density-of-states mass is that of one band with both spins which would hold as many carriers.", "Spin–orbit coupling on its heavy atoms can change the masses markedly.", "The moments are held in their order, which a real crystal may have lost at 300 K. Another order, even of nearly the same energy, can halve or double a heavy mass.", "Values are capped at 50 mₑ. A heavier mass is only rough, and the interpolation's noise can make it far too light.", "Coordinates of k are in the reciprocal axes of the conventional cell.", "The remaining notes are on the crystal's structure and ground state.", "r²SCAN puts Eu's filled 4f levels too high, which narrows the gap of a compound of divalent Eu or closes it, and its volume can be 5% too small. It also binds trivalent Eu too weakly, by about 0.6 eV for each Eu atom beyond its usual error, in our test against measurement.", "Beside the open 4f shell of trivalent Ce, Eu or Yb, the gap in r²SCAN usually opens at the 4f levels, and was 4 to 8 times too narrow in our tests on five oxides.", "r²SCAN can choose the wrong magnetic order, or give one to a crystal that really has none."], "caution": "Some of these results are doubtful; see the notes after them.", "values": {"electron_mass_mₑ": 20, "electron_masses_by_direction_mₑ": {"along a": 8.6, "along c": "over 50", "along b": "over 50"}, "electron_density_of_states_mass_mₑ": 15, "effective_density_of_conduction_states_at_300_K_per_cm3": 1.4e+21, "conduction_bottom_at": "zone-boundary point k = (0.5, 0, 0.5)", "distance_to_the_next_conduction_band_of_its_spin_eV": 0.17, "distance_to_the_conduction_bottom_of_the_other_spin_eV": 3.84, "hole_mass_mₑ": 9.2, "hole_masses_by_direction_mₑ": {"along a": 3.5, "along b": "over 50", "along c": "over 50"}, "hole_density_of_states_mass_mₑ": 11, "effective_density_of_valence_states_at_300_K_per_cm3": 9.5e+20, "valence_top_at": "near k = (0.47, 0.01, 0.03)", "distance_to_the_next_valence_band_of_its_spin_eV": 0.0, "distance_to_the_valence_top_of_the_other_spin_eV": 0.16}, "structure": {"cell": {"a": 4.033, "b": 6.112, "c": 12.105}, "sites": [["K", "4i", 0, 0, 0.3354], ["Eu", "2a", 0, 0, 0], ["F", "4h", 0, 0.2986, 0.5], ["F", "8l", 0, 0.2203, 0.1411]], "relaxed_in": "r²SCAN", "starting_structure": "a guess, made by putting other elements into another crystal's structure, and relaxing or resizing it with learned potentials"}, "ground_state": {"method": "r²SCAN", "program": "dft", "energy_above_hull_meV_per_atom": 0, "magnetic_order": "ferromagnetic", "kind_of_order_is_decided_in_this_method": false}, "notes_on_the_results": {"notes": ["The conduction band comes within 0.02 eV of its bottom at a point near k = (0.47, 0.01, 0.03) too.", "Electrons, whose edge lies at the zone-boundary point k = (0.5, 0, 0.5): 8.63 mₑ along a, 51 along c and 82 along b, with a harmonic mean of 20.3. Their band comes within 0.02 eV of that edge at a point near k = (0.47, 0.01, 0.03), where the gap counts as direct. Their density-of-states mass, that of one band with both spins which would hold as many carriers as all their valleys do, is 14.9 mₑ. At the edge's own wavevector, the next band of its spin lies 0.51 eV higher. Among the states within 0.1 eV of the edge, that vertical distance falls to about 0.17 eV. The other spin's edge lies about 3.84 eV higher.", "Holes, whose edge lies at a point near k = (0.47, 0.01, 0.03): 3.45 mₑ along a, 50 along b and 56 along c, with a harmonic mean of 9.16. Their density-of-states mass, that of one band with both spins which would hold as many carriers as all their valleys do, is 11.3 mₑ. At the edge's own wavevector, the next band of its spin lies 0.21 eV lower. Among the states within 0.1 eV of the edge, that vertical distance falls to zero. The other spin's edge lies about 0.16 eV lower.", "HSE06 puts the conduction bottom at zone-boundary point k = (0, 0, 1), so the electrons' masses may differ from these.", "HSE06 puts the valence top at zone-boundary point k = (0.5, 0.5, 0.5), so the holes' masses may differ from these.", "The gap of these bands, 0.31 eV, is well under HSE06's, 1.11, so their edges may be other states than the real ones, or have other shapes.", "The remaining notes are on the crystal's structure and ground state.", "Learned potentials relaxed some other structures of this formula and put them higher, and DFT didn't calculate them, so one may still be lower.", "Its Eu has a moment of about 6 μB, which marks it as trivalent, or nearly so. The real trivalent ion has no moment in its ground state, since its orbital moment, which is left out here, cancels its spin. r²SCAN also puts its one empty majority-spin 4f level at or just above the Fermi level, which closes any real gap or makes it far too narrow.", "The magnetic order is undecided, since the lowest states are too close to rank with confidence."], "on_the_method": {"known_error": "We have no test on magnets or on bands as narrow as its electrons' and holes', whose masses depend strongly on the functional, and whose real carriers often hop as small polarons."}}, "run_times": {"this_property": ["r²SCAN single point with band energies, 4 runs (9 atoms, 324 k-points, spin-polarised): from 13 s to 32 s (both of those: bands at 320 k-points) on 16 vCPUs (Intel Xeon), summing to 83 s.", "r²SCAN single point with band energies, 2 runs (9 atoms, 324 k-points, spin-polarised): 38 s (bands at 9 k-points) and 39 s (bands at 1 k-point) on 4 vCPUs (Intel Xeon).", "BoltzTraP2, band interpolation and Boltzmann transport (9 atoms, 10 bands, 315 irreducible k-points): 9 s on 4 vCPUs (AMD EPYC).", "Together these used 28 vCPU-minutes."]}}